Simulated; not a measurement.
{"formula": "BaZn2Sn2", "space_group": "P4/nmm", "property": "vacancy", "of": {"defect": "Sn vacancy", "site": ["Sn", "2b", 0.75, 0.25, 0.5], "charge": 0}, "method": {"name": "r²SCAN supercell, relaxed in a fixed cell", "program": "dft", "known_error": "In 25 pure metals the vacancy's energy was 0.3 eV from the measured one on average and up to 1.1 eV off; no alloy or metallic compound was checked, and of magnetic compounds only two oxides, whose O vacancies were 0.3 and 0.9 eV too high."}, "notes": ["It is in a supercell of 50 atoms that repeats every 10.7 Å.", "Its cell was run without spin, so no moment was looked for.", "In the compound the chemical potential of Sn is at most its element's, and wherever it is lower, the vacancy costs less by as much.", "An element's sites are numbered in the order in which the structure lists them.", "The values leave out spin–orbit coupling."], "structure": {"origin_choice": 2, "cell": {"a": 4.765, "c": 11.27}, "sites": [["Ba", "2c", 0.25, 0.25, 0.2421], ["Zn", "2a", 0.75, 0.25, 0], ["Zn", "2c", 0.25, 0.25, 0.6346], ["Sn", "2b", 0.75, 0.25, 0.5], ["Sn", "2c", 0.25, 0.25, 0.8723]], "relaxed_in": "r²SCAN", "starting_structure": "a measured one from the Crystallography Open Database"}, "values": {"formation_energy_with_its_atom_put_in_its_element_eV": 0.85, "the_same_with_no_atom_moved_eV": 1.05, "element_as": "grey Sn (space group Fd-3m)", "change_of_net_moment_muB": null}, "ground_state": {"method": "r²SCAN", "program": "dft", "energy_above_hull_meV_per_atom": 0, "magnetic_order": "none"}, "notes_on_the_results": {"notes": ["Of the sites that DFT relaxed, the cheapest is Sn1.", "Relaxing moves the nearest atoms: 4 Zn by 0.10 Å outwards; 4 Sn by 0.12 Å inwards.", "A learned potential (PET-OMat) gave DFT its first guesses, and found no other low minimum by pushing the atoms around this vacancy. Also relaxed: Sn2, 1.27 eV higher (its largest move is Zn's 0.31 Å and its shortest new contact is Zn–Zn at 2.95 Å). That comparison is only on the relaxation's coarser k-points."]}, "run_times": {"this_property": ["The learned potential PET-OMat, relaxations of a supercell with a vacancy (49 atoms, 2 defect positions): 44 s on 16 vCPUs (AMD EPYC).", "r²SCAN relaxation in a fixed cell, 4 runs (18 k-points): from 57 s (50 atoms, 4 steps) to 97 s (49 atoms, 7 steps) on 16 vCPUs (AMD EPYC), summing to 5.1 min.", "r²SCAN single point, 5 runs: from 32 s (49 atoms, 18 k-points) to 4.2 min (49 atoms, 120 k-points) on 16 vCPUs (AMD EPYC), summing to 10 min.", "r²SCAN single point (10 atoms, 90 k-points): 15 s on 4 vCPUs (AMD EPYC).", "Together these used 4.4 vCPU-hours.", "Its runs, timed or not, include those on the perfect crystal, but not any shared ones behind its element's energy."]}}